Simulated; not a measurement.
{"formula": "Na3CrF6", "space_group": "P2_1/c", "property": "dielectric response", "method": {"name": "r²SCAN+U (U = 1 eV on Cr) finite displacements for the vibrations and the Born charges, by forces and Berry phases, and HSE06 perturbation theory for the electronic permittivity, at 0 K, in its magnetic order", "program": "dft", "known_error": "In our tests of this method on magnetic insulators in which HSE06 gave a value, most of them with a U, the electronic permittivity was typically 5% from the measured one (12 crystals, whose mean errors reached 10%), and the static one typically 7% (15, many measured at room temperature, whose mean errors reached 21%)."}, "notes": ["Perturbation theory here doesn't take r²SCAN with spin, so the electronic permittivity is HSE06's, on the same structure.", "The indices and the reflectance, at normal incidence, hold well below the gap and above the vibrations, and the polarisability is by Clausius and Mossotti's relation. A single permittivity is a mean over directions, and the single index and the reflectance follow from the mean electronic permittivity. The principal indices are listed lowest first, and the birefringence is their spread.", "Tensors have x along a and y in the plane of a and b, and a Born tensor is that of the atom at its site's listed position, with a row for each direction of the field. An element's sites are numbered in the structure's order.", "The listed frequencies are harmonic, at Γ and transverse, with each degenerate set given once. Stability away from Γ wasn't calculated.", "The remaining notes are on the crystal's structure and ground state.", "In our tests on five chlorides and bromides, the gap in r²SCAN with a U was up to 1.5 eV too narrow. We have tested no fluoride, whose gap may be several eV too narrow.", "r²SCAN+U can choose the wrong magnetic order, or give one to a crystal that really has none."], "caution": "The crystal's structure or ground state is in some doubt; see the notes after the results.", "structure": {"cell": {"a": 5.43, "b": 5.697, "c": 9.495, "beta": 124.27}, "sites": [["Na", "2a", 0, 0, 0], ["Na", "4e", 0.2246, 0.0621, 0.7445], ["Cr", "2d", 0.5, 0, 0.5], ["F", "4e", 0.16, 0.1783, 0.4466], ["F", "4e", 0.2591, 0.7216, 0.4272], ["F", "4e", 0.3934, 0.0562, 0.2731]], "relaxed_in": "r²SCAN+U (U = 1 eV on Cr)", "starting_structure": "a measured one from the Crystallography Open Database"}, "values": {"static_permittivity": 6.44, "electronic_permittivity": 1.99, "ionic_permittivity": 4.45, "refractive_index": 1.41, "principal_refractive_indices": [1.409, 1.41, 1.413], "birefringence": 0.004, "reflectance_below_the_gap": 0.029, "electronic_polarisability_Å3_per_formula_unit": 7.19, "static_permittivity_tensor": [[5.25, 0, -0.66], [0, 5.03, 0], [-0.66, 0, 9.04]], "electronic_permittivity_tensor": [[1.99, 0, 0.01], [0, 1.99, 0], [0.01, 0, 1.99]], "born_charges_e": [{"site": "Na1", "mean": 1.11, "tensor": [[1.09, 0.05, -0.07], [-0.06, 1.13, 0.01], [0.07, 0.04, 1.11]]}, {"site": "Na2", "mean": 1.07, "tensor": [[1.08, 0.01, 0.03], [0.04, 1.07, 0.03], [-0.01, 0.07, 1.08]]}, {"site": "Cr", "mean": 2.84, "tensor": [[2.87, 0.03, 0.04], [0, 2.82, -0.04], [0.02, 0.01, 2.83]]}, {"site": "F1", "mean": -1.02, "tensor": [[-1.3, 0.37, -0.13], [0.37, -0.98, 0.11], [-0.14, 0.09, -0.78]]}, {"site": "F2", "mean": -1.02, "tensor": [[-0.93, -0.34, -0.15], [-0.33, -1.33, -0.23], [-0.15, -0.22, -0.81]]}, {"site": "F3", "mean": -1.01, "tensor": [[-0.83, -0.03, 0.26], [-0.01, -0.74, 0.15], [0.25, 0.13, -1.46]]}], "infrared_active_frequencies_cm-1": [76, 77, 128, 130, 146, 155, 155, 170, 179, 186, 204, 208, 221, 222, 236, 245, 251, 255, 259, 270, 284, 304, 308, 325, 330, 338, 345, 509, 516, 519, 541, 547, 560], "permittivity_that_each_adds": [0.11, 1.36, 0.02, 0.07, 0.51, 0.12, 0.05, 0.5, 0.04, 0.04, 0.22, 0.08, 0.06, 0.03, 0.05, 0.04, 0.08, 0.04, 0.09, 0.13, 0.03, 0.04, 0.05, 0.01, 0.01, 0.03, 0.0, 0.17, 0.21, 0.18, 0.01, 0.07, 0.0], "other_optical_frequencies_cm-1": [80, 86, 92, 135, 140, 149, 166, 167, 202, 208, 214, 219, 265, 280, 282, 292, 299, 303, 440, 449, 450, 477, 539, 541], "highest_polar_longitudinal_frequency_cm-1": 621}, "ground_state": {"method": "r²SCAN+U", "program": "dft", "energy_above_hull_meV_per_atom": 0, "magnetic_order": "ferromagnetic", "kind_of_order_is_decided_in_this_method": false}, "notes_on_the_results": {"notes": ["Of the 4.45 that the ions add to the mean permittivity, 1.36 comes from the vibration at 77 cm⁻¹ (kinetic energy 58% F, 22% Na and 20% Cr), 0.51 from that at 146 cm⁻¹ (58% Na, 26% F and 16% Cr) and 0.50 from that at 170 cm⁻¹ (49% F and 47% Na). The lowest vibration that adds 0.1 or more is at 76 cm⁻¹ (55% F, 24% Cr and 21% Na), and adds 0.11. The polar vibrations' mean frequency, weighted by what each adds and taken over inverse squares, is 117 cm⁻¹.", "The lowest optical vibration's kinetic energy is 55% F, 24% Cr and 21% Na, and the highest one's 53% F and 47% Cr.", "The structure's symmetry forbids piezoelectricity.", "For comparison, the crystal was relaxed again and calculated wholly in PBEsol, with a U of 2.8 eV on Cr. Its volume there is 2.0% larger. Its gap on the k-mesh is then 3.75 eV. That gives a mean electronic permittivity of 2.14 and a static one of 7.32, with the lowest vibration at 69 cm⁻¹. That relaxation, and any run in PBEsol with phonons or Berry phases, count in this record's times, but not in its values.", "The remaining notes are on the crystal's structure and ground state.", "The magnetic order is undecided, since the lowest states are too close to rank with confidence.", "The gap depends on the order: in r²SCAN+U and on the same k-points, another state, with opposed spins and no net moment, has a gap that is 0.07 eV wider."]}, "run_times": {"this_property": ["r²SCAN+U finite-difference Γ-point phonons with their ground state (20 atoms, 36 k-points, spin-polarised): 3.5 min on 16 vCPUs (Intel Xeon).", "r²SCAN+U single point with Berry-phase polarisation, 31 runs (20 atoms, 60 k-points, spin-polarised): 8 to 29 s each on 16 vCPUs, summing to 8.2 min.", "HSE06 single point (20 atoms, 12 k-points, spin-polarised): 19 s on 16 vCPUs (AMD EPYC).", "HSE06 DFPT permittivity and Born charges with their ground state (20 atoms, 12 k-points, further k-points of its own for the field's response, spin-polarised): 4.9 min on 16 vCPUs (Intel Xeon).", "PBEsol+U single point (20 atoms, 36 k-points, spin-polarised): 14 s on 4 vCPUs (AMD EPYC).", "PBEsol+U single point (20 atoms, 150 k-points, spin-polarised): 12 s on 16 vCPUs (AMD EPYC).", "PBEsol+U relaxation (20 atoms, 36 k-points, spin-polarised, 5 steps): 13 s on 16 vCPUs (AMD EPYC).", "PBEsol+U single point with band energies, 2 runs (20 atoms, 150 k-points, spin-polarised): 13 s (bands at 12 k-points) and 20 s (bands at 96 k-points) on 16 vCPUs (AMD EPYC).", "PBEsol+U DFPT Γ-point phonons, permittivity and Born charges with their ground state (20 atoms, 36 k-points, further k-points of its own for the field's response, spin-polarised): 74 s on 16 vCPUs (Intel Xeon).", "Together these used 5.1 vCPU-hours."]}}